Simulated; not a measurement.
{"formula": "La2MgZn", "space_group": "P4/mmm", "property": "orbital make-up of the electronic states", "method": {"name": "r²SCAN, with Löwdin's projections of the states", "program": "our DFT code", "known_error": "In our tests on 61 crystals, our DFT code and VASP agreed within 0.05 eV on a centre and 1 point on a share nine times in ten, but another choice of orbitals often changes a share by 10 to 60% of itself, and typically moves a centre by 0.1 eV, or by 0.3 for an early metal's d and 0.7 for a metal's p."}, "notes": ["Our DFT code projects the states on free atoms' orbitals, made orthogonal by Löwdin's method, and our own script averages over energy, so counts and shares are approximate.", "A shell's centre is the mean energy of the middle 80% of its filled states, over all its element's atoms, and its marks are the means around their 10% and 90% points. Its count includes its share of the bonds, so a formally empty shell has one too.", "In our tests against measurement (in arXiv:1505.05245 and arXiv:2007.11150), r²SCAN put the d states of Zn and Cd 1.6 to 3.2 eV too high.", "Energies are from the Fermi level, and states are counted down to −12 eV, or −17 for La 5d and Zn 3d. A shell may have gaps between its marks, so its centre is a mean and needn't be a level. Weight in a distant band can pull a mark far out, and the centre too.", "Densities of states are of both spins, and are converged to about 5%, except beside narrow peaks and in dips. Those at the Fermi level are averaged over about 0.1 eV, so beside a steep edge they take in its tail.", "The rest of the states lies in shells that aren't named, such as most elements' outer s, or in no orbital, as between the atoms. Most metals' empty p shells aren't projected on, so their neighbours' counts and shares take in part of that weight.", "The d shell of La is wide enough to take in part of the neighbours' states, so its weight in the filled states and at the Fermi level can be too high.", "The f shell of La is empty in the free atom, so its count is mixed in from other states, and its weight in the filled states and at the Fermi level depends much on the projection."], "structure": {"cell": {"a": 3.834, "c": 7.85}, "sites": [["La", "2g", 0, 0, 0.2774], ["Mg", "1c", 0.5, 0.5, 0], ["Zn", "1d", 0.5, 0.5, 0.5]], "relaxed_in": "r²SCAN", "starting_structure": "a calculated one from the Alexandria database"}, "values": {"filled_shells": {"La 5d": {"electrons_per_atom": 2.7, "centre_eV": -1.28, "lower_mark_eV": -3.7, "upper_mark_eV": -0.2}, "La 4f": {"electrons_per_atom": 0.1, "centre_eV": -0.77, "lower_mark_eV": -3.0, "upper_mark_eV": -0.1}, "Zn 3d": {"electrons_per_atom": 9.9, "centre_eV": -7.12, "lower_mark_eV": -7.2, "upper_mark_eV": -7.1}}, "states_at_the_fermi_level_per_eV_per_atom": 0.84, "mean_states_per_eV_per_atom_in_ranges_from_the_fermi_level": {"−1.5 to 0 eV": 0.88, "−0.3 to 0 eV": 1.07, "0 to 0.3 eV": 0.86, "0 to 1.5 eV": 1.13}, "shares_at_the_fermi_level_percent": {"La 5d": 73, "La 4f": 7, "the rest": 20}, "states_at_the_fermi_level_per_eV_per_atom_of_its_element": {"La 5d": 1.23, "La 4f": 0.11, "Zn 3d": 0.016}}, "ground_state": {"method": "r²SCAN", "program": "our DFT code", "energy_above_hull_meV_per_atom": 0, "magnetic_order": "none"}, "notes_on_the_results": {"notes": ["Within 1.5 eV of the Fermi level the density of states, per eV and atom and averaged over about 0.1 eV, is highest (1.86) at +1.35 eV. Within 1.5 eV of the Fermi level it is lowest (0.41) at +0.65 eV."]}, "run_times": {"this_property": ["Our DFT code, r²SCAN single point with density of states (4 atoms, 405 k-points, 2,601-point k-mesh for the density of states): 19 s on 4 vCPUs (AMD EPYC)."]}}